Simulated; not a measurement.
{"material": "amorphous Ta₅₈Ga₄₂ oxide", "family": "optical oxide films and glasses", "design": {"base": "Ta", "second": "Ga", "second_percent": 42, "third": null, "third_percent": 0, "fourth": null, "fourth_percent": 0}, "nominal_atomic_percent": {"Ga": 13.64, "O": 67.53, "Ta": 18.83}, "method": "The learned potential PET-MAD-S 1.6 cooled 6 melts of about 98 atoms (starting temperature 4000 to 4300 K) at 88 to 95 K/ps, with its pressure corrected to DFT's, to 45% of their starting temperature, and then to 300 K in a few ps. r²SCAN+rVV10 then relaxed each glass's atoms and volume at 0 K. Springs kept the hot anions from pairing. So fast a quench leaves more disorder than a real glass has, and the composition may really crystallise or unmix. VASP then calculated the cells in r²SCAN+rVV10 at one k-point, without spin. A learned potential proposes how the ions follow a strain or a field, and directions in which it slides are pinned. That can leave one cell's modulus a fifth too high. The moduli are Voigt's averages, an upper bound. Neighbours are counted within 1.32 times the cation's usual distance to its three nearest anions, and their means are over the cations. The mean bond length averages each kind of bond's median. The formation energy is from the elements' crystals and molecules, with no correction. The electrons' responses are plain r²SCAN's. The spectrum is of independent electrons on a finer mesh, with the empty bands raised by HSE06's shift. Tauc's line is fitted where α is 30,000 to 200,000 per cm, and no gap is given where it ends well below the cells' lowest transitions. The index is at 633 nm, from ε∞ in a finite field, with that spectrum's dispersion.", "check_against_measurements": {"summary": "Against measurements on dense films and bulk glasses of oxides and oxynitrides, this method's mean error, and its root-mean-square error in a change, were: density 1% low and 5% (45 cases); Young's modulus 18% low and 21% (29 cases); index 1% high and 3% (34 cases); dielectric constant κ 3% low and 37% (76 cases); Tauc gap 13% low and 23% (31 cases, and 1 with no value). Over amorphous materials of all sorts, they were 1% high and 2% for 50 bond lengths, and 1% high and 13% for 53 coordination numbers. No formation energy or thermal conductivity was compared.", "properties": {"density": {"bar": "met", "least_change_taken_as_resolved": "12%"}, "Young's modulus": {"bar": "missed, with an error in a change of 21% (23% among films), against a bar of 11% and 64% for predicting no change", "least_change_taken_as_resolved": "26%"}, "refractive index": {"bar": "missed, with an error in a change of 4.1% among films, against a bar of 3.5% and 19% for predicting no change", "least_change_taken_as_resolved": "7%"}, "dielectric constant κ": {"bar": "missed, with an error in a change of 37% (45% among films), against a bar of 15% and 90% for predicting no change", "least_change_taken_as_resolved": "57%"}, "Tauc gap": {"bar": "missed, with an error in a change of 23%, against a bar of 9% and 39% for predicting no change", "least_change_taken_as_resolved": "26%"}, "mean bond length": {"bar": "missed, with an error in a change of 2.7% among films, against a bar of 2% and 22% for predicting no change", "least_change_taken_as_resolved": "4%"}, "mean coordination number": {"bar": "missed, with an error in a change of 13% (15% among films), against a bar of 10% and 69% for predicting no change", "least_change_taken_as_resolved": "17%"}}}, "density_g_per_cm3": {"mean": 6.711, "standard_error": 0.065, "cells": 6}, "youngs_modulus_gpa": {"mean": 94.414, "standard_error": 4.694, "cells": 6}, "refractive_index": {"mean": 2.001, "standard_error": 0.012, "cells": 4}, "static_dielectric_constant": {"mean": 15.467, "standard_error": 0.804, "cells": 4}, "tauc_gap_ev": {"mean": 4.809, "standard_error": 0.073, "cells": 4}, "mean_coordination": {"mean": 5.182, "standard_error": 0.047, "cells": 6}, "mean_bond_length_angstrom": {"mean": 1.937, "standard_error": 0.005, "cells": 6}, "formation_energy_ev_per_atom": {"mean": -2.647, "standard_error": 0.007, "cells": 6}, "neighbours": {"Ga": {"O": {"number": 4.519, "median_distance_angstrom": 1.883}}, "O": {"Ga": {"number": 0.917, "median_distance_angstrom": 1.883}, "Ta": {"number": 1.576, "median_distance_angstrom": 1.968}}, "Ta": {"O": {"number": 5.667, "median_distance_angstrom": 1.968}}}, "spectrum": {"note": "Near and below the gap it includes the defect states that so fast a quench leaves.", "photon_energy_ev": [3.8, 4.3, 4.8, 5.3, 5.8, 6.3, 6.8, 7.3, 7.8], "epsilon_2": [0.0, 0.007, 0.05, 0.461, 1.746, 3.446, 4.653, 4.896, 4.586]}, "notes_on_the_results": {"remarks": ["HSE06's highest filled and lowest empty levels at Γ, which may be a defect's, lie 4.57, 4.30, 4.85, 4.85 eV apart in the cells. It puts the six levels on each side of the gap 1.10 eV further apart, on average, than r²SCAN does.", "Tauc's line is fitted to the cells' mean r²SCAN spectrum of independent electrons, raised by that much, where α is 30,000 to 200,000 cm⁻¹. α first reaches 10,000 cm⁻¹ at 4.95 eV and 100,000 cm⁻¹ at 5.55 eV.", "The cells' own indices are 2.025, 1.968, 2.008, 2.001, and those cells' mean density is 6.753 g/cm³."]}, "run_times": ["melt and quench on the learned potential PET-MAD-S 1.6, 5 runs (98 to 99 atoms): 7,980 to 10,892 s each on 4 vCPUs (AMD EPYC).", "r²SCAN+rVV10 relaxation in VASP, 6 runs (98 to 99 atoms): 899 to 3,610 s each on 16 vCPUs (AMD EPYC, Intel Xeon).", "r²SCAN response to a field in VASP, 4 runs (98 to 99 atoms): 2,149 to 3,326 s each on 16 vCPUs (AMD EPYC).", "r²SCAN+rVV10 force constants in VASP, 4 runs (98 to 99 atoms): 1,285 to 1,886 s each on 16 vCPUs (AMD EPYC).", "r²SCAN+rVV10 elastic constants in VASP, 6 runs (98 to 99 atoms): 1,029 to 2,444 s each on 16 vCPUs (AMD EPYC).", "HSE06 levels in VASP, 4 runs (98 to 99 atoms): 239 to 566 s each on 16 vCPUs (AMD EPYC, Intel Xeon).", "r²SCAN optical spectrum in VASP, 4 runs (98 to 99 atoms): 518 to 946 s each on 16 vCPUs (AMD EPYC, Intel Xeon).", "melt and quench on the learned potential PET-MAD-S 1.6 (with VASP's single points, to correct its pressure) (99 atoms): 8,889 s on 4 vCPUs (AMD EPYC)."]}